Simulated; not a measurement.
{"formula": "Sc5Mg2Rh2Cu", "space_group": "P4/mbm", "property": "Bader charges", "method": {"name": "r²SCAN, with Bader's analysis of the density", "program": "our DFT code", "known_error": "In our tests on over 100 crystals, our DFT code's and VASP's mean charges of an element differed by 0.01 e in the median, and by about 0.3 e at most, in perchlorates, where our DFT code's match a calculation with all the electrons."}, "notes": ["Sites are numbered by element in the order of the structure's list, and are given only where an element's atoms differ by 0.05 e or more.", "A Bader charge is not an oxidation state: in a salt it's usually smaller, and in an alloy it also counts how the atoms share the space.", "Our own script averages the atoms' charges, and gives any maximum of the density on a bond between two like atoms of a non-metal or metalloid to those atoms.", "Electrons between the atoms, as in an electride, count as an atom's unless the density has a maximum there."], "values": {"mean_charges_e": {"Sc": 1.34, "Mg": 0.61, "Rh": -2.92, "Cu": -2.06}, "charges_of_unlike_sites_e": {"Sc1": 1.39, "Sc2": 1.32}, "mean_basin_volumes_Å3": {"Sc": 13.7, "Mg": 16.4, "Rh": 36.1, "Cu": 30.1}}, "structure": {"cell": {"a": 11.027, "c": 3.346}, "sites": [["Sc", "2c", 0, 0.5, 0.5], ["Sc", "8j", 0.067, 0.1975, 0.5], ["Mg", "4g", 0.1768, 0.6768, 0], ["Rh", "4g", 0.3678, 0.8678, 0], ["Cu", "2a", 0, 0, 0]], "relaxed_in": "r²SCAN", "starting_structure": "a calculated one from the Alexandria database"}, "ground_state": {"method": "r²SCAN", "program": "our DFT code", "energy_above_hull_meV_per_atom": 54, "magnetic_order": "none"}, "run_times": {"this_property": ["Our DFT code, r²SCAN single point with Bader charges (20 atoms, 256 k-points): 51 s on 16 vCPUs (Intel Xeon)."]}}